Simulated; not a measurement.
{"formula": "Ti3Pt4Al", "space_group": "Pmma", "property": "orbital make-up of the electronic states", "method": {"name": "r²SCAN, with Löwdin's projections of the states", "program": "our DFT code", "known_error": "In our tests on 61 crystals, our DFT code and VASP agreed within 0.05 eV on a centre and 1 point on a share nine times in ten, but another choice of orbitals often changes a share by 10 to 60% of itself, and typically moves a centre by 0.1 eV, or by 0.3 for an early metal's d and 0.7 for a metal's p."}, "notes": ["Our DFT code projects the states on free atoms' orbitals, made orthogonal by Löwdin's method, and our own script averages over energy, so counts and shares are approximate.", "A shell's centre is the mean energy of the middle 80% of its filled states, over all its element's atoms, and its marks are the means around their 10% and 90% points. Its count includes its share of the bonds, so a formally empty shell has one too.", "Energies are from the Fermi level, and states are counted down to −12 eV, or −17 for Ti 3d and Al 3p. A shell may have gaps between its marks, so its centre is a mean and needn't be a level. Weight in a distant band can pull a mark far out, and the centre too.", "Densities of states are of both spins, and are converged to about 5%, except beside narrow peaks and in dips. Those at the Fermi level are averaged over about 0.1 eV, so beside a steep edge they take in its tail.", "The rest of the states lies in shells that aren't named, such as most elements' outer s, or in no orbital, as between the atoms. Most metals' empty p shells aren't projected on, so their neighbours' counts and shares take in part of that weight.", "These states are calculated without spin–orbit coupling, which would split Pt 5d.", "The remaining notes are on the crystal's structure and ground state.", "r²SCAN can give a metal moments that are too large, or that the real one lacks, and can choose the wrong order."], "values": {"filled_shells": {"Ti 3d": {"electrons_per_atom": 2.8, "centre_eV": -2.43, "lower_mark_eV": -5.8, "upper_mark_eV": -0.3}, "Pt 5d": {"electrons_per_atom": 8.9, "centre_eV": -4.35, "lower_mark_eV": -6.1, "upper_mark_eV": -2.4}, "Al 3p": {"electrons_per_atom": 2.5, "centre_eV": -4.3, "lower_mark_eV": -7.3, "upper_mark_eV": -1.0}}, "states_at_the_fermi_level_per_eV_per_atom": 0.65, "mean_states_per_eV_per_atom_in_ranges_from_the_fermi_level": {"−1.5 to 0 eV": 0.54, "−0.3 to 0 eV": 0.52, "0 to 0.3 eV": 0.75, "0 to 1.5 eV": 1.0}, "shares_at_the_fermi_level_percent": {"Ti 3d": 61, "Pt 5d": 20, "Al 3p": 4, "the rest": 14}, "states_at_the_fermi_level_per_eV_per_atom_of_its_element": {"Ti 3d": 1.05, "Pt 5d": 0.26, "Al 3p": 0.21}}, "structure": {"cell": {"a": 9.112, "b": 5.589, "c": 4.78}, "sites": [["Ti", "2a", 0, 0, 0], ["Ti", "2e", 0.25, 0, 0.3859], ["Ti", "2f", 0.25, 0.5, 0.3854], ["Pt", "4h", 0, 0.2513, 0.5], ["Pt", "4k", 0.25, 0.2516, 0.8794], ["Al", "2b", 0, 0.5, 0]], "relaxed_in": "r²SCAN", "starting_structure": "a calculated one from the Alexandria database"}, "ground_state": {"method": "r²SCAN", "program": "our DFT code", "energy_above_hull_meV_per_atom": 46, "magnetic_order": "antiferromagnetic"}, "notes_on_the_results": {"notes": ["Within 1.5 eV of the Fermi level the density of states, per eV and atom and averaged over about 0.1 eV, is highest (1.30) at +0.95 eV. Within 1.5 eV of the Fermi level it is lowest (0.34) at −1.40 eV."]}, "run_times": {"this_property": ["Our DFT code, r²SCAN single point with density of states (32 atoms, 100 k-points, 648-point k-mesh for the density of states, spin-polarised): 3.7 min on 16 vCPUs (AMD EPYC)."]}}